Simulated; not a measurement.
{"formula": "BaCa2Ag3", "space_group": "P4/mmm", "property": "orbital make-up of the electronic states", "method": {"name": "r²SCAN, with Löwdin's projections of the states", "program": "our DFT code", "known_error": "In our tests on 61 crystals, our DFT code and VASP agreed within 0.05 eV on a centre and 1 point on a share nine times in ten, but another choice of orbitals often changes a share by 10 to 60% of itself, and typically moves a centre by 0.1 eV, or by 0.3 for an early metal's d and 0.7 for a metal's p."}, "notes": ["Our DFT code projects the states on free atoms' orbitals, made orthogonal by Löwdin's method, and our own script averages over energy, so counts and shares are approximate.", "A shell's centre is the mean energy of the middle 80% of its filled states, over all its element's atoms, and its marks are the means around their 10% and 90% points. Its count includes its share of the bonds, so a formally empty shell has one too.", "Energies are from the Fermi level, and states are counted down to −12 eV, or −17 for Ba 5p. A shell may have gaps between its marks, so its centre is a mean and needn't be a level. Weight in a distant band can pull a mark far out, and the centre too.", "Densities of states are of both spins, and are converged to about 5%, except beside narrow peaks and in dips. Those at the Fermi level are averaged over about 0.1 eV, so beside a steep edge they take in its tail.", "The rest of the states lies in shells that aren't named, such as most elements' outer s, or in no orbital, as between the atoms. Most metals' empty p shells aren't projected on, so their neighbours' counts and shares take in part of that weight.", "The empty d shells of Ba and Ca are projected on for the shares, and not for the counts.", "The d shells of Ba and Ca are wide enough to take in part of the neighbours' states, so their weight at the Fermi level can be too high.", "These states are calculated without spin–orbit coupling, which would split Ba 5p."], "structure": {"cell": {"a": 3.837, "c": 11.268}, "sites": [["Ba", "1a", 0, 0, 0], ["Ca", "2g", 0, 0, 0.344], ["Ag", "1d", 0.5, 0.5, 0.5], ["Ag", "2h", 0.5, 0.5, 0.203]], "relaxed_in": "r²SCAN", "starting_structure": "a calculated one from the Alexandria database"}, "values": {"filled_shells": {"Ba 5p": {"electrons_per_atom": 6.0, "centre_eV": -14.35, "lower_mark_eV": -14.8, "upper_mark_eV": -14.0}, "Ag 4d": {"electrons_per_atom": 9.9, "centre_eV": -4.99, "lower_mark_eV": -5.3, "upper_mark_eV": -4.6}}, "states_at_the_fermi_level_per_eV_per_atom": 0.68, "mean_states_per_eV_per_atom_in_ranges_from_the_fermi_level": {"−1.5 to 0 eV": 0.35, "−0.3 to 0 eV": 0.61, "0 to 0.3 eV": 0.75, "0 to 1.5 eV": 0.75}, "shares_at_the_fermi_level_percent": {"Ca 3d": 33, "Ba 5d": 28, "Ag 4d": 2, "the rest": 37}, "states_at_the_fermi_level_per_eV_per_atom_of_its_element": {"Ba 5d": 1.13, "Ca 3d": 0.68, "Ag 4d": 0.029}}, "ground_state": {"method": "r²SCAN", "program": "our DFT code", "energy_above_hull_meV_per_atom": 43, "magnetic_order": "none"}, "notes_on_the_results": {"notes": ["Within 1.5 eV of the Fermi level the density of states, per eV and atom and averaged over about 0.1 eV, is highest (0.86) at +1.30 eV. Within 1.5 eV of the Fermi level it is lowest (0.18) at −1.15 eV."]}, "run_times": {"this_property": ["Our DFT code, r²SCAN single point with density of states, 2 runs (6 atoms, 324 k-points, 1,734-point k-mesh for the density of states): 24 to 25 s each on 4 vCPUs (AMD EPYC).", "Of these, the runs added for the analysis of the shells (methods run: r²SCAN) used 1.7 vCPU-minutes.", "Of these, the runs added for the analysis of the Fermi level (methods run: r²SCAN) used 96 vCPU-seconds.", "A calculation may also rest on runs that weren't added for it."]}}